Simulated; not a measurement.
{"property": "how strain changes a hop's barrier", "host": "silicon", "formula": "Si", "defect": "an interstitial F", "symbol": "F_i", "method": "Plane-wave PAW DFT, in a supercell of 256 sites with one k-point away from Γ, Gaussian smearing of 0.01 eV and no symmetry, at 0 K and without vibrations, dispersion or spin–orbit coupling. The starts are the lowest form and the highest saddle of the lowest path for long-range travel that a search with elastic bands had found in r²SCAN, without strain and with an older build. r²SCAN relaxed the atoms to 0.005 eV/Å without strain, and to 0.01 at each strain of the series. The saddle, to twice those forces, came from a minimum-mode search that tested its curvature and order once but not its ends, and was mostly followed by relaxations across that mode and our own Newton steps along it. HSE06 and PBEsol each moved the atoms again, without strain. Each method has its own lattice and elastic constants, and its cutoff's middle is 570 eV in r²SCAN, 510 eV in HSE06 and 510 eV in PBEsol. Each relaxed cell was searched for lower electronic states. A strained one starts from the unstrained structure and magnetic order, so another form may come lower under strain. Dipoles come from the stress less the perfect supercell's, averaged over the defect's own symmetry. Charged formation energies have Kumagai and Oba's correction, with r²SCAN's static permittivity and its slope in the strain. Their dipoles take the band edge's own slope, in place of the program's estimated offset. A barrier is a plain difference of energies.", "known_error": "This kind missed its check against measurements. The main methods missed five measured migration volumes, all small, by 93% of their mean size on average. Only one was in a host with a gap, germanium, where r²SCAN has the right sign but over twice the size. No saddle's anisotropy was checked. A migration volume can depend on the supercell's size, mostly in oxides and Ge. In r²SCAN a larger supercell changed 13 of 77 migration volumes by over 10% and 0.5 Å³, with a median of 19% among those. Ten of them were among the 32 in oxides, and two among the five in Ge.", "definitions": "Strain and stress are positive in tension. The conventional cell's a lies along x and its b in the plane of x and y, and tensors are listed as xx, yy, zz, yz, xz and xy. The elastic dipole is minus the formation energy's slope in the strain, with the atoms' chemical potentials fixed. The relaxation volume is that energy's slope in the pressure, where 1 Å³ is 6.24 meV/GPa. It's the crystal's change of volume at a fixed number of sites. An atom's listed neighbours are only its nearest, and may leave out bonds that are over about a tenth longer. A charged defect's values depend on where its electrons go, and have the Fermi level tied to the valence band's top unless they name the conduction band. Where a strain splits either edge, dipoles and slopes take its mean. The barrier is the saddle's energy over the lowest form's, which needn't lie beside it, and leaves out the defect's formation. The migration dipole is the saddle's less the mean over the lowest form's orientations, and a positive migration volume means that pressure raises the barrier. Under biaxial strain the crystal is a film on the named plane with a free face, and under uniaxial stress a bar along the named direction with free sides, both by linear elasticity. Slopes are for the printed orientation under each equivalent plane or direction. The series takes at each sign the one that lowers the energy most, as if the defect could turn, and does so for the form and the saddle separately, so it gives the easiest copy of this hop, which needn't be enough for long-range travel. The barrier's slopes hold only while a strain splits the lowest form's orientations by less than kT.", "notes": ["This charge needn't be the stable one at a given Fermi level."], "host_crystal": {"space_group": "Fd-3m", "a_b_c_Å": {"r²SCAN": [5.444, 5.444, 5.444], "HSE06": [5.439, 5.439, 5.439], "PBEsol": [5.432, 5.432, 5.432]}, "volume_per_atom_Å3": {"r²SCAN": 20.17, "HSE06": 20.11, "PBEsol": 20.04}, "bulk_modulus_GPa": {"r²SCAN": 97, "HSE06": 98, "PBEsol": 94}, "elastic_constants_in_r²SCAN_GPa": {"C11": 168, "C12": 61, "C44": 81}, "band_gap_eV": {"r²SCAN": 0.77, "HSE06": 1.14, "PBEsol": 0.47}, "gap_under_pressure_meV_per_GPa": {"r²SCAN": -17.7, "HSE06": -17.8, "PBEsol": -18.8}}, "lowest_form": {"charge": -1, "net_spin_μB": 0, "structure_in_r²SCAN": {"point_group_within_0.04_Å": "-43m", "in_words": "One F lies between the sites, with 4 Si at 2.33 to 2.34 Å and 6 Si at 2.76 Å.", "nearest_atoms_Å": ["F 0.00 0.00 0.00", "Si 1.35 1.35 1.35", "Si 1.35 -1.35 -1.35", "Si -1.35 -1.35 1.35", "Si -1.35 1.35 -1.35", "Si 0.00 0.00 -2.76", "Si 0.00 -2.76 0.00", "Si 2.76 0.00 0.00", "Si -2.76 0.00 0.00", "Si 0.00 2.76 0.00", "Si 0.00 0.00 2.76"]}, "Bader_charges_and_volumes_in_r²SCAN": "F -0.85 e and 10.5 Å³", "elastic_dipole_eV": {"r²SCAN": [3.5, 3.5, 3.5, 0.0, 0.0, 0.0], "HSE06": [3.3, 3.3, 3.3, 0.0, 0.0, 0.0], "PBEsol": [3.1, 3.1, 3.1, 0.0, 0.0, 0.0]}, "relaxation_volume_Å3": {"r²SCAN": 5.7, "HSE06": 5.5, "PBEsol": 5.3}, "relaxation_volume_with_the_Fermi_level_at_the_conduction_band_Å3": {"r²SCAN": 8.6, "HSE06": 8.3, "PBEsol": 8.3}}, "saddle": {"charge": -1, "net_spin_μB": 0, "structure_in_r²SCAN": {"point_group_within_0.04_Å": "-3m", "in_words": "One F lies between the sites, with 6 Si at 2.32 Å.", "nearest_atoms_Å": ["F 0.00 0.00 0.00", "Si -0.73 -2.08 0.73", "Si 2.08 0.73 0.73", "Si -2.08 -0.73 -0.73", "Si 0.73 2.08 -0.73", "Si -0.73 0.73 -2.08", "Si 0.73 -0.73 2.08"]}, "Bader_charges_and_volumes_in_r²SCAN": "F -0.85 e and 10.8 Å³", "elastic_dipole_eV": {"r²SCAN": [3.8, 3.8, 3.8, -3.7, 3.7, 3.7], "HSE06": [3.8, 3.8, 3.8, -3.5, 3.5, 3.5], "PBEsol": [3.4, 3.4, 3.4, -3.4, 3.4, 3.4]}, "relaxation_volume_Å3": {"r²SCAN": 6.3, "HSE06": 6.2, "PBEsol": 5.9}, "relaxation_volume_with_the_Fermi_level_at_the_conduction_band_Å3": {"r²SCAN": 9.1, "HSE06": 9.0, "PBEsol": 8.9}}, "hop": {"largest_moves_between_its_ends": "F by (-1.3, 1.3, 1.4) Å", "barrier_eV": {"r²SCAN": 0.61, "HSE06": 0.63, "PBEsol": 0.55}, "migration_dipole_eV": {"r²SCAN": [0.3, 0.3, 0.3, -3.7, 3.7, 3.7], "HSE06": [0.4, 0.4, 0.4, -3.5, 3.5, 3.5], "PBEsol": [0.3, 0.3, 0.3, -3.4, 3.4, 3.4]}, "migration_volume_Å3": {"r²SCAN": 0.6, "HSE06": 0.7, "PBEsol": 0.6}, "slopes_of_the_barrier": {"meV_per_%_of_biaxial_strain": {"(0 0 1), (0 1 0), (1 0 0)": {"r²SCAN": -4, "HSE06": -5, "PBEsol": -4}}, "meV_per_%_of_strain_under_uniaxial_stress": {"[1 1 0], [1 0 1], [0 1 -1]": {"r²SCAN": -41, "HSE06": -40, "PBEsol": -38}, "[1 -1 0], [1 0 -1], [0 1 1]": {"r²SCAN": 37, "HSE06": 35, "PBEsol": 35}}}, "classical_rates_with_an_assumed_prefactor_of_1e13_per_s": {"at_400_°C": {"log10_of_hops_per_s": {"r²SCAN": 8.4, "HSE06": 8.3, "PBEsol": 8.9}, "factor_at_1_GPa_of_pressure": {"r²SCAN": 0.94, "HSE06": 0.93, "PBEsol": 0.94}, "range_of_the_methods_in_decades": 0.5}, "at_1000_°C": {"log10_of_hops_per_s": {"r²SCAN": 10.6, "HSE06": 10.5, "PBEsol": 10.8}, "factor_at_1_GPa_of_pressure": {"r²SCAN": 0.97, "HSE06": 0.96, "PBEsol": 0.97}, "range_of_the_methods_in_decades": 0.3}}}, "agreement_of_the_methods": "Each of the defect's volumes and slopes has 3 methods. Of the 7 that aren't close to zero, they agree on every sign, and their range is a median 7% of the largest size.", "series_in_r²SCAN": {"hydrostatic_pressure": {"volume_change_%": [-1.5, 0.0, 1.5], "pressure_GPa": [1.5, 0.0, -1.4], "lowest_form": {"mean_distance_from_F_to_its_4_nearest_Si_Å": [2.326, 2.335, 2.345]}, "saddle": {"mean_distance_from_F_to_its_6_nearest_Si_Å": [2.308, 2.317, 2.327]}, "barrier_eV": [0.615, 0.611, 0.605]}, "biaxial_strain_on_(0 0 1)_unless_another_is_named": {"strain_%": [-2.0, -1.0, 0.0, 1.0, 2.0], "stress_GPa": [-3.91, -1.9, 0.0, 1.78, 3.46], "volume_change_per_unit_strain": 1.27, "lowest_form": {"mean_distance_from_F_to_its_4_nearest_Si_Å": [2.32, 2.327, 2.335, 2.344, 2.352]}, "saddle": {"mean_distance_from_F_to_its_6_nearest_Si_Å": [2.302, 2.31, 2.317, 2.325, 2.333]}, "barrier_eV": [0.607, 0.612, 0.611, 0.603, 0.589]}, "uniaxial_stress_along_[1 1 0]_unless_another_is_named": {"strain_%": [-1.0, 0.0, 1.0], "stress_GPa": [-1.76, 0.0, 1.69], "volume_change_per_unit_strain": 0.59, "lowest_form": {"mean_distance_from_F_to_its_4_nearest_Si_Å": [2.331, 2.335, 2.339]}, "saddle": {"direction": ["[1 -1 0]", null, "[1 1 0]"], "mean_distance_from_F_to_its_6_nearest_Si_Å": [2.316, 2.317, 2.323]}, "barrier_eV": [0.574, 0.611, 0.569]}}, "run_times": ["r²SCAN relaxation and search for lower states of the perfect supercell, in the DFT code (256 atoms): 229 s on 16 vCPUs (AMD EPYC).", "r²SCAN relaxation and search for lower states, in the DFT code (257 atoms): 195 s on 16 vCPUs (AMD EPYC).", "r²SCAN relaxations and searches for lower states under strain of the perfect supercell, in the DFT code, 4 runs (256 atoms): 250 to 488 s each on 16 vCPUs (AMD EPYC).", "r²SCAN relaxations and searches for lower states under strain, in the DFT code (257 atoms): 1,097 s on 16 vCPUs (AMD EPYC).", "r²SCAN saddle search and search for lower states, in the DFT code (257 atoms): 590 s on 16 vCPUs (AMD EPYC).", "r²SCAN saddle searches and searches for lower states under strain, in the DFT code (257 atoms): 1,140 s on 16 vCPUs (AMD EPYC).", "HSE06 relaxation and search for lower states of the perfect supercell, in the DFT code (256 atoms): 48 s on one H200.", "HSE06 relaxation and search for lower states, in the DFT code (257 atoms): 56 s on one H200.", "HSE06 saddle search and search for lower states, in the DFT code (257 atoms): 48 s on one H200.", "PBEsol relaxation and search for lower states of the perfect supercell, in the DFT code (256 atoms): 74 s on 16 vCPUs (AMD EPYC).", "PBEsol relaxation and search for lower states, in the DFT code (257 atoms): 151 s on 16 vCPUs (AMD EPYC).", "PBEsol saddle search and search for lower states, in the DFT code (257 atoms): 93 s on 16 vCPUs (AMD EPYC)."]}